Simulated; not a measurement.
{"formula": "AgBiSe2", "space_group": "R-3m", "property": "large polarons", "method": {"name": "r²SCAN, by Fröhlich's model and Feynman's solution of it, from the band masses, the Born charges and the vibrations at Γ", "program": "dft", "known_error": "In our tests on six simple semiconductors and halides, the electrons' coupling lay within 20% of the value that follows from measurements in five (listed by Devreese, arXiv:cond-mat/0004497) and was half of it in CuCl (whose measured phonon we took from memory), and holes, edges of d or f bands and compounds of Pb, Bi or Po weren't tested."}, "notes": ["Spin–orbit coupling is left out. Where an edge is made of the levels of Bi or Se, other than s levels, it can change that carrier's mass severalfold, and the other values change with the mass.", "Masses are in electron masses, at the polar phonons' energy from each band edge, and α is the Fröhlich coupling. The model leaves out short-range forces, which can trap a carrier whatever its α.", "Here k is in the reciprocal vectors of the cell that is given.", "The remaining notes are on the crystal's structure and ground state.", "A measured crystal that otherwise matches it is reported with a distortion to a lower symmetry, which the calculated one lacks.", "r²SCAN puts Cu's and Ag's filled d levels too high, so such a compound's gap is typically 0.6 to 1.1 eV too narrow, and can close.", "With spin–orbit coupling a gap in r²SCAN is usually too narrow, so it needn't be nearer the real one than the gap without."], "caution": "Some of these results are doubtful; see the notes after them.", "values": {"electron_frohlich_coupling": 0.52, "electron_polaron_binding_meV": 8.9, "electron_polaron_mass_m_e": 0.2, "hole_frohlich_coupling": 0.649, "hole_polaron_binding_meV": 11, "hole_polaron_mass_m_e": 0.29, "mean_longitudinal_polar_phonon_meV": 17}, "structure": {"cell": {"a": 4.171, "c": 19.801}, "sites": [["Ag", "3a", 0, 0, 0], ["Bi", "3b", 0, 0, 0.5], ["Se", "6c", 0, 0, 0.2538]], "relaxed_in": "r²SCAN", "starting_structure": "a measured one from the Crystallography Open Database"}, "ground_state": {"method": "r²SCAN", "program": "dft", "energy_above_hull_meV_per_atom": 0, "magnetic_order": "none"}, "notes_on_the_results": {"notes": ["ε∞ is 18.66 and ε₀ is 83.6, and 1/ε∞ − 1/ε₀, as a mean over directions, is 0.0410. The longitudinal polar modes that screen most lie between 13 and 20 meV.", "Electrons, at the zone-boundary point k = (0, 0, 1.5): the conductivity mass is 0.18, and α uses ⟨√m⟩² = 0.20. Summed over the polar modes, α is 0.52, and with a mean phonon of 17 meV the length √(ħ/2mω) is 33.6 Å. The polaron is bound by 8.9 meV, and its mass is 0.20. With the band's anisotropy, the coupling is taken to add to the polaron's mass as α = 0.57 would in a round band. By direction and band, the masses run from about 0.14 to 0.51 or more, so one mass stands for them only roughly.", "Holes, at a point near k = (0.21, 0.21, 0): the conductivity mass is 0.25, and α uses ⟨√m⟩² = 0.31. Summed over the polar modes, α is 0.65, and with a mean phonon of 17 meV the length √(ħ/2mω) is 26.6 Å. The polaron is bound by 11.2 meV, and its mass is 0.29. With the band's anisotropy, the coupling is taken to add to the polaron's mass as α = 0.83 would in a round band. By direction and band, the masses run from about 0.11 to 0.88 or more, so one mass stands for them only roughly. Another valley at a point near k = (0.15, 0, 1.1), 0.12 eV further from the gap, is left out.", "With so narrow a calculated gap, ε∞ and a light band's mass can be far off, and the polarons' values with them.", "Spin–orbit coupling more than halves the gap in r²SCAN, so these values, which leave it out, may be far off.", "The remaining notes are on the crystal's structure and ground state.", "The crystal's relaxation began in space group P-3m1 with 12 atoms in the primitive cell, and ended within 0.03 Å of the higher symmetry of space group R-3m.", "Learned potentials relaxed some other structures of this formula and put them higher, and DFT didn't calculate them, so one may still be lower."]}, "run_times": {"this_property": ["r²SCAN DFPT Γ-point phonons, permittivity and Born charges with their ground state (4 atoms, 256 k-points, 1,372-point k-mesh for the density and further k-points of its own for the field's response): 53 s on 16 vCPUs (AMD EPYC).", "r²SCAN single point with band energies, 8 runs (4 atoms, 256 k-points): from 6 s (bands at 12 k-points) to 13 s (bands at 204 k-points) on 4 vCPUs (AMD EPYC), summing to 65 s.", "Together these used 18 vCPU-minutes."]}}